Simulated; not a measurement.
{"formula": "Na2PdPtO4", "space_group": "P2/m", "property": "Bader charges", "method": {"name": "r²SCAN, with Bader's analysis of the density", "program": "our DFT code", "known_error": "In our tests on over 100 crystals, our DFT code's and VASP's mean charges of an element differed by 0.01 e in the median, and by about 0.3 e at most, in perchlorates, where our DFT code's match a calculation with all the electrons."}, "notes": ["Sites are numbered by element in the order of the structure's list, and are given only where an element's atoms differ by 0.05 e or more.", "A Bader charge is not an oxidation state: in a salt it's usually smaller, and in an alloy it also counts how the atoms share the space.", "Our own script averages the atoms' charges, and gives any maximum of the density on a bond between two like atoms of a non-metal or metalloid to those atoms.", "The values leave out spin–orbit coupling.", "The remaining notes are on the crystal's structure and ground state.", "In our tests on compounds of Rh, Ir, Pd, Pt or Au with oxygen or a halogen, the gap in r²SCAN was typically 30 to 50% narrower than HSE06's, which may itself be too wide."], "values": {"mean_charges_e": {"Na": 0.87, "Pd": 0.81, "Pt": 1.56, "O": -1.03}, "charges_of_unlike_sites_e": {"O1": -1.07, "O2": -0.98}, "mean_basin_volumes_Å3": {"Na": 8.0, "Pd": 17.6, "Pt": 12.6, "O": 12.4}}, "structure": {"cell": {"a": 5.859, "b": 3.043, "c": 5.995, "beta": 116.22}, "sites": [["Na", "1a", 0, 0, 0], ["Na", "1h", 0.5, 0.5, 0.5], ["Pd", "1c", 0, 0, 0.5], ["Pt", "1e", 0.5, 0.5, 0], ["O", "2m", 0.431, 0, 0.1861], ["O", "2n", 0.1237, 0.5, 0.754]], "relaxed_in": "r²SCAN", "starting_structure": "a calculated one from the Alexandria database"}, "ground_state": {"method": "r²SCAN", "program": "our DFT code", "energy_above_hull_meV_per_atom": 32, "magnetic_order": "none"}, "run_times": {"this_property": ["Our DFT code, r²SCAN single point with Bader charges (8 atoms, 384 k-points): 29 s on 4 vCPUs (Intel Xeon)."]}}